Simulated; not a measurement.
{"property": "formation energy and charge levels of a defect in a 2D semiconductor or insulator", "host": "monolayer GaSe (GaSe type)", "formula": "GaSe", "defect": "an adatom of Ag", "symbol": "Ag_ad", "series": ["Adatoms on monolayer GaSe, with what is put in changing", "Monolayers with Ag as an adatom, with the host changing"], "method": "Plane-wave PAW DFT in our DFT code, on a free-standing monolayer that repeats only in its plane, with no symmetry and no vibrations. r²SCAN+rVV10 made 78 rough relaxations in a cell of 48 sites at one k-point, from different sites, remade bonds, random moves and net spins, and from the lowest neutral shapes among 120 relaxations in a learned potential. The search had no starts from the learned potential PET-MAD. In 3,051 other cases its starts gave a neutral form over 0.1 eV (4% of a typical gap) below the other first starts' in 1.0%, and such a form of another defect in 2.4%. That test covered only neutral states. r²SCAN+rVV10 relaxed the lowest few at each charge in the main cell of 144 sites at Γ, and HSE06, which has no dispersion here, relaxed the lowest few of those, and each charge's shape at the next. r²SCAN+rVV10 also tried HSE06's lowest. rev-vdW-DF2 relaxed only r²SCAN+rVV10's lowest, or failing that HSE06's. Each of these three functionals has its own lattice, which is held. Forces were brought under 0.025 eV/Å. The charges from −2 to +2 were tried. The screened hybrid is a single point on HSE06's structure. It is r²SCAN with a share of exact exchange that follows the sheet's calculated screening, from 13% at short range to 100% at long range. Spin–orbit coupling is only in the values that name it, which are single points with any moment along the normal. Each listed charge's lowest state in the main cell was tested by our DFT code's search for lower electronic states. A charged cell is corrected to a lone defect by our own form of the dielectric-slab correction (after Komsa and others, Phys. Rev. X 4, 031044), with r²SCAN+rVV10's static polarisabilities and the far atoms' potentials.", "lab_check_and_known_error": "This kind missed its lab check for levels, sites and ionisation energies, and passed it for the type of doping. The levels were measured by tunnelling in Mo and W dichalcogenides on substrates, while these sheets are free, and are themselves uncertain by 0.1 to 0.35 eV. With spin–orbit shifts added, HSE06's one-electron levels missed 21 measured depths by 0.30 eV on average (14% of the gap, against a mark of 10%), mostly by being shallower, and ordered 87% of clearly different pairs rightly. Its charge transition levels missed 12 by 0.29 eV (15%), the screened hybrid's by 0.27 (14%), and both ordered only 55% rightly. HSE06 had the measured type of doping in 24 of 26 cases, and the site, shape or spin in 10 of 14, some of them measured on thicker crystals, and two hosts' ionisation energies missed by 3% on average. Before doubtful measurements were set aside those were 25 of 29, 10 of 15 and, for three hosts, 6%. No formation energy was checked against a measurement. In r²SCAN+rVV10, and mostly in Mo and W dichalcogenides, a cell about twice as large moved formation energies and levels by 0.02 eV on average (under 1% of the mean energy or gap), though a shallow carrier's can move by 0.2. In that functional VASP repeated 49 formation energies to 0.02 eV on average (0.7% of their mean size), and 99 levels to under 0.01 eV (0.3% of the gap). In 59 cases from across this kind, a search with three times the starts found an HSE06 state that was over 0.1 eV lower (4% of a typical gap) at 10 of 195 charges, by up to 0.85 eV, though at none in a Mo or W dichalcogenide.", "definitions": "A defect counts as named while its guests stay near their sites and no other atom leaves its own by most of a bond. Other defects of the same atoms, such as swaps, weren't searched in full. Charge transition levels are thermodynamic, between the lowest shapes and spins found at each charge, and include the weakly screened energy of charging a sheet in vacuum. Of the band gaps, only the screened hybrid's and G₀W₀'s have that energy too, so a level just beyond another method's edge (a negative depth) can be inside a free sheet's gap. The screened hybrid's depths can be a few tenths of an eV too large, as its gap is mostly wider than G₀W₀'s and lacks spin–orbit coupling. A substrate or a dielectric would narrow the gap, and make donors and acceptors shallower. A carrier spreads over the cell if its mean weight on the outer half of the atoms is over 60% of that on all. A charge that is only such a carrier isn't counted, and a method that doesn't hold a charge has no value for its levels. A defect that is positive at mid-gap acts as a donor, and one that is negative as an acceptor, while a neutral one may still be a deep trap. There two charges are given where a level lies within 0.1 eV, and a neutral defect's spread carrier counts as given up. The screening length is 2π times the in-plane polarisability. One-electron levels are Kohn–Sham eigenvalues above that method's valence band, aligned by the far atoms with no charge correction. They're among the ten bands on either side of the last filled one, less those that spread over the cell. Without spin or spin–orbit coupling each holds two electrons. HSE06's solid reservoirs have r²SCAN+rVV10's cells, which are scaled to its own minimum unless they hold layers, chains or molecules. In a limit that is rich in one of the host's elements, the monolayer sets the other's, and no further compound is considered. A method in which the monolayer is unstable against its elements has no such limits. Heights count from the bent sheet, and nearest atoms are in Å from the defect's middle, with z along the normal. Moments are Hirshfeld's. A small v is a vacancy.", "notes": ["At the charge +2, r²SCAN+rVV10 didn't hold a further hole at the defect.", "In r²SCAN+rVV10 the level to the charge -2 lies well inside the conduction band, and isn't listed."], "host_values": {"lattice_constants_Å": {"HSE06": [3.776], "r²SCAN+rVV10": [3.751], "rev-vdW-DF2": [3.793]}, "bonds_in_HSE06_Å": {"Ga–Ga": [2.46], "Ga–Se": [2.47]}, "band_gap_eV": {"HSE06": 2.85, "screened hybrid": 3.74, "r²SCAN+rVV10": 2.59, "rev-vdW-DF2": 1.86, "r²SCAN+rVV10 with spin–orbit coupling": 2.57, "G₀W₀ from r²SCAN, on HSE06's structure": 3.68}, "valence_band_from_the_vacuum_eV": {"HSE06": -6.31, "screened hybrid": -6.79, "r²SCAN+rVV10": -6.08, "rev-vdW-DF2": -6.02, "r²SCAN+rVV10 with spin–orbit coupling": -6.06}, "static_screening_length_in_r²SCAN+rVV10_Å": 37.5, "carriers_trapped_by_the_perfect_sheet": {"about": "In the same cells and methods, the sheet with no defect was searched for a pair of holes or of electrons that traps itself, from joined atoms and broken bonds, and in HSE06 for a single carrier, from a few distortions. A positive depth means that they are lower trapped than in the band, and a negative one that the state is metastable. No barrier to trapping was calculated, and none of this was checked against a measurement.", "states": [{"carriers": "two electrons", "structure_in_HSE06": "One Ga lies 0.44 Å inwards and 0.91 Å sideways from a site of Ga, with 2 Ga at 2.42 and 2.65 Å and 2 Se at 2.49 Å. From it, that site's other neighbours are 1 Se at 3.48 Å. One Ga lies 0.45 Å inwards and 0.92 Å sideways from a site of Ga, with 2 Ga at 2.42 and 2.65 Å and 2 Se at 2.48 and 2.50 Å. From it, that site's other neighbours are 1 Se at 3.50 Å. Those two sites are 4.51 Å apart.", "transition": "(0/-2)", "below_the_conduction_band_eV": {"HSE06": -0.55, "screened hybrid": -0.11, "r²SCAN+rVV10": -0.57}}, {"carriers": "a hole", "structure_in_HSE06": "No bond is made or broken. The largest moment is 0.08 μB, on Se.", "transition": "(+1/0)", "above_the_valence_band_eV": {"HSE06": -0.27, "screened hybrid": 0.17}}, {"carriers": "two holes", "structure_in_HSE06": "Of the host's atoms, these have drawn apart: Ga–Ga from 2.46 to 4.26 Å.", "transition": "(+2/0)", "above_the_valence_band_eV": {"HSE06": -0.57, "screened hybrid": -0.21, "r²SCAN+rVV10": -0.91}}]}, "formation_energy_eV_per_formula_unit": {"HSE06": -1.42, "r²SCAN+rVV10": -1.26, "rev-vdW-DF2": -1.06}}, "formation_energy_when_neutral_eV": {"from fcc Ag": {"HSE06": 2.13, "r²SCAN+rVV10": 2.5, "rev-vdW-DF2": 2.1}}, "energy_released_as_the_free_neutral_atom_joins_the_sheet_eV": {"HSE06": 0.25, "r²SCAN+rVV10": 0.67, "rev-vdW-DF2": 0.66}, "charge_with_the_Fermi_level_at_mid_gap": {"HSE06": "+1", "screened hybrid": "+1", "r²SCAN+rVV10": "+1", "rev-vdW-DF2": "+1"}, "charges_stable_within_the_gap": {"HSE06": [1, 0], "screened hybrid": [1, 0, -1]}, "charge_transition_levels": [{"transition": "(+1/0)", "from_the_vacuum_eV": {"HSE06": -4.54, "screened hybrid": -4.57, "r²SCAN+rVV10": -4.61, "rev-vdW-DF2": -4.91, "r²SCAN+rVV10 with spin–orbit coupling": -4.61}, "above_the_valence_band_eV": {"HSE06": 1.77, "screened hybrid": 2.22, "r²SCAN+rVV10": 1.47, "rev-vdW-DF2": 1.11, "r²SCAN+rVV10 with spin–orbit coupling": 1.45}, "below_the_conduction_band_eV": {"HSE06": 1.08, "screened hybrid": 1.52, "r²SCAN+rVV10": 1.12, "rev-vdW-DF2": 0.75, "r²SCAN+rVV10 with spin–orbit coupling": 1.12}}, {"transition": "(0/-1)", "caution": "Some of these results are doubtful; see the notes after them.", "from_the_vacuum_eV": {"HSE06": -3.39, "screened hybrid": -3.32, "r²SCAN+rVV10": -3.48, "rev-vdW-DF2": -4.01, "r²SCAN+rVV10 with spin–orbit coupling": -3.48}, "above_the_valence_band_eV": {"HSE06": 2.92, "screened hybrid": 3.47, "r²SCAN+rVV10": 2.6, "rev-vdW-DF2": 2.01, "r²SCAN+rVV10 with spin–orbit coupling": 2.57}, "below_the_conduction_band_eV": {"HSE06": -0.08, "screened hybrid": 0.27, "r²SCAN+rVV10": -0.01, "rev-vdW-DF2": -0.14, "r²SCAN+rVV10 with spin–orbit coupling": -0.01}, "notes_on_the_results": {"caution": ["The defect overlaps its images, so this value depends on the cell's size. In r²SCAN+rVV10 it moves by +0.12 eV from Γ to the zone's boundary."]}}], "agreement_of_the_methods": "HSE06, r²SCAN+rVV10 and rev-vdW-DF2 agree on the sign of the formation energy from the elements, and span 0.40 eV, or 16% of the largest. HSE06, screened hybrid, r²SCAN+rVV10 and rev-vdW-DF2 agree on its charge at mid-gap. From the vacuum, the 4 functionals' (+1/0) levels span 0.37 eV, or 13% of HSE06's gap. From the vacuum, the 4 functionals' (0/-1) levels span 0.69 eV, or 24% of HSE06's gap.", "states": [{"charge": 1, "method": "HSE06", "net_spin_μB": 0, "structure": "One Ag lies 1.68 Å beyond the sheet's outer plane of atoms, in a hollow, with 3 Se at 2.75 Å.", "Bader_charges_e": ["Ag +0.51"], "one_electron_levels_in_the_gap_eV": {"HSE06": ["2.26: empty, 42% on Ag, 30% on Ga, 28% on Se"], "r²SCAN+rVV10 with spin–orbit coupling": ["1.85 (×2): empty"]}, "charge_correction_eV": 0.81, "nearest_atoms": ["Ag 0.00 0.00 4.00", "Se 1.86 1.08 2.28", "Se 0.00 -2.15 2.28", "Se -1.87 1.08 2.28", "Ga 1.93 -1.12 1.12", "Ga 0.00 2.24 1.12", "Ga -1.94 -1.12 1.12"], "next_states_found": [{"higher_by_eV": {"HSE06": 0.06}, "net_spin_μB": 0, "structure": "One Ag lies 1.72 Å beyond the sheet's outer plane of atoms, in line with a site of Ga along the normal, with 3 Se at 2.78 Å and 1 Ga at 3.03 Å."}]}, {"charge": 0, "method": "HSE06", "net_spin_μB": 1, "structure": "One Ag lies 2.05 Å beyond the sheet's outer plane of atoms, in a hollow, with 3 Se at 2.98 Å.", "largest_moments_μB": ["Ag 0.55"], "Bader_charges_e": ["Ag +0.12"], "one_electron_levels_in_the_gap_eV": {"HSE06": ["2.03: up, filled, 53% on Ag, 23% on Ga, 23% on Se", "2.69: down, empty, 39% on Ga, 39% on Se, 22% on Ag"], "r²SCAN+rVV10 with spin–orbit coupling": ["1.82: filled", "2.29: empty"]}, "nearest_atoms": ["Ag 0.00 0.00 4.44", "Se 0.00 -2.17 2.41", "Se 1.88 1.09 2.41", "Se -1.89 1.09 2.41", "Ga 1.89 -1.09 1.24", "Ga -1.89 -1.09 1.24", "Ga 0.00 2.19 1.24"], "next_states_found": [{"higher_by_eV": {"HSE06": 0.07}, "net_spin_μB": 1, "structure": "One Ag lies 2.27 Å beyond the sheet's outer plane of atoms, in line with a site of Ga along the normal, with 3 Se at 3.13 Å."}]}, {"charge": -1, "method": "HSE06", "net_spin_μB": 0, "structure": "One Ag lies 2.04 Å beyond the sheet's outer plane of atoms, in a hollow, with 3 Se at 2.92 and 2.94 (×2) Å.", "Bader_charges_e": ["Ag -0.04"], "one_electron_levels_in_the_gap_eV": {"HSE06": ["2.41: filled, 35% on Ag, 35% on Ga, 31% on Se"], "r²SCAN+rVV10 with spin–orbit coupling": ["2.12 (×2): filled"]}, "charge_correction_eV": 0.73, "nearest_atoms": ["Ag 0.00 0.00 4.50", "Se 1.87 1.08 2.54", "Se -0.01 -2.18 2.53", "Se -1.89 1.08 2.53", "Ga 1.86 -1.08 1.34", "Ga -0.01 2.15 1.34", "Ga -1.87 -1.08 1.34"], "next_states_found": [{"higher_by_eV": {"HSE06": 0.18}, "net_spin_μB": 0, "structure": "One Ag lies 2.23 Å beyond the sheet's outer plane of atoms, in line with a site of Ga along the normal, with 3 Se at 3.05, 3.07 and 3.10 Å."}]}], "lowest_neutral_shapes_of_the_search": [{"method": "r²SCAN+rVV10, roughly, in the small cell", "above_the_lowest_eV": 0.0, "net_spin_μB": 1, "structure": "One Ag lies 1.96 Å beyond the sheet's outer plane of atoms, in a hollow, with 3 Se at 2.91 Å."}, {"method": "r²SCAN+rVV10, roughly, in the small cell", "above_the_lowest_eV": 0.08, "net_spin_μB": 1, "structure": "One Ag lies 2.07 Å beyond the sheet's outer plane of atoms, in line with a site of Ga along the normal, with 3 Se at 2.98 (×2) and 3.00 Å."}], "run_times": ["r²SCAN+rVV10 single point in our DFT code (48 atoms): 17 s on 4 vCPUs (AMD EPYC).", "r²SCAN+rVV10 rough relaxations of the search, up to eight in turn, in our DFT code, 15 runs (49 atoms): 43 to 13,084 s each on 4 vCPUs (AMD EPYC 9755).", "relaxations with a learned potential, and not DFT (49 atoms): 2 s on one shared H100.", "r²SCAN+rVV10 single point in our DFT code, 5 runs (144 to 145 atoms): 64 to 248 s each on 16 vCPUs (AMD EPYC, AMD EPYC 9755, Intel Xeon 6975P-C).", "r²SCAN+rVV10 relaxation in our DFT code, 11 runs (145 atoms): 145 to 797 s each on 16 vCPUs (AMD EPYC 9755, Intel Xeon 6975P-C).", "HSE06 single point in our DFT code (144 atoms): 14 s on one H200.", "HSE06 relaxation in our DFT code, 9 runs (145 atoms): 16 to 28 s each on one H100.", "HSE06 search for a lower electronic state in our DFT code, 5 runs (145 atoms): 49 to 72 s each on one H100.", "r²SCAN+rVV10 search for a lower electronic state in our DFT code, 4 runs (145 atoms): 572 to 1,060 s each on 16 vCPUs (AMD EPYC 9755).", "screened hybrid single point in our DFT code (144 atoms): 48 s on one H200.", "screened hybrid single point with a search for a lower electronic state in our DFT code, 3 runs (145 atoms): 65 to 160 s each on one H100.", "rev-vdW-DF2 single point in our DFT code (144 atoms): 47 s on 16 vCPUs (AMD EPYC).", "rev-vdW-DF2 relaxation with a search for a lower electronic state in our DFT code, 3 runs (145 atoms): 172 to 543 s each on 16 vCPUs (AMD EPYC 9755).", "r²SCAN+rVV10 spin–orbit single point in our DFT code (144 atoms): 16 s on one H200.", "r²SCAN+rVV10 spin–orbit single point with a search for a lower electronic state in our DFT code, 3 runs (145 atoms): 27 to 50 s each on one H100."]}